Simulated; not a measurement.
{"material": "amorphous Ta₆₉Si₂₃Al₈ oxide", "nominal_atomic_percent": {"Al": 2.42, "O": 69.74, "Si": 6.96, "Ta": 20.88}, "how_its_cells_were_made": "The learned potential PET-MAD-S 1.6 cooled 6 melts of about 101 atoms (starting temperature 4200 to 4500 K) at 93 to 98 K/ps, with its pressure corrected to DFT's, to 45% of their starting temperature, and then to 300 K in a few ps. VASP, in r²SCAN+rVV10 without spin, then relaxed each glass's atoms and volume at 0 K. Springs kept the hot anions from pairing. So fast a quench leaves more disorder than a real glass has, and the composition may really crystallise or unmix.", "cells": 6, "density": {"method": "The volume that VASP's r²SCAN+rVV10 gave after the learned potential's quench.", "known_error": "It was 4% from the measured density (root mean square) in 45 oxide glasses and dense films.", "g_per_cm3": 5.99}, "thermal_conductivity": {"method": "Calculated by the harmonic theory of Allen and Feldman, in r²SCAN+rVV10 without spin, by our plane-wave PAW DFT code. That relaxed each cell's atoms again at its volume, to 0.003 eV/Å, and found its force constants by perturbation theory, at 500 eV and Γ. They were interpolated to 4×4×4 wavevectors, with the long-ranged forces of the Born charges. A mode's diffusivity sums its couplings to the others by the heat flux, and we gave that sum's delta function a Gaussian's standard deviation of 1.1 to 1.2 meV, which is four spacings of the lower half of the modes. The modes have Bose–Einstein statistics, and the structure is frozen at every temperature. Anharmonicity, the long free paths of sound waves, any electrons' heat and a film's interfaces are left out.", "known_error": "It usually reads low, and it failed its check on films. For about 55 bulk oxide glasses at room temperature, it gave a median 0.8 of the measured value, and 0.65 to 1.1 for eight in ten. About a quarter of those were measured as diffusivities, which we multiplied by our own heat capacities. For 19 oxide and nitride films the median was 0.8 too, but that range was 0.5 to 1.6, and it predicted the changes between one laboratory's films no better than assuming none. In–Zn and In–Ga–Zn oxides read 0.45 to 0.75, and no oxide of Hf or Zr could be checked. Other temperatures are nearly unchecked, and the cold values can be much lower still, as Si₃N₄'s was at 100 K.", "numerical_tests": "In tests on three to fourteen oxide cells each, other k-points, a higher cutoff or HSE06 moved the value at 300 K by under 2%. Twice the atoms moved Al₂O₃'s by 2%, and SiO₂'s by −1 ± 8%. VASP's force constants, with our own sum, agreed within 3% in two cells.", "cautions": ["Some of these results are doubtful; see the notes after them."], "at_300_k_w_per_m_k": 0.607, "its_standard_error_over_the_cells": 0.008, "by_cell_at_300_k_w_per_m_k": {"1": 0.586, "2": 0.586, "3": 0.638, "4": 0.606, "5": 0.607, "6": 0.621}, "thermal_diffusivity_at_300_k_mm2_per_s": 0.3, "by_temperature_w_per_m_k": {"100 K": 0.324, "150 K": 0.431, "200 K": 0.507, "250 K": 0.564, "300 K": 0.607, "400 K": 0.668, "500 K": 0.706, "600 K": 0.73}, "notes_on_the_results": {"cautions": ["In cell 4, some interpolated modes away from Γ are imaginary, and are left out."]}}, "minimum_thermal_conductivity": {"method": "Cahill and Pohl's formula, for comparison, with the speeds of sound from Voigt's averages of VASP's r²SCAN+rVV10 elastic constants. For those a learned potential proposed how the ions follow a strain.", "known_error": "For about 75 oxides and nitrides, the value at 300 K was a median 1.0 times the measured one, and 0.7 to 1.6 for eight in ten. Such cells' Young's moduli average about a fifth under the measured ones, so the speeds are probably a tenth low.", "longitudinal_and_transverse_speeds_km_per_s": [4.03, 2.33], "at_300_k_w_per_m_k": 0.77, "at_high_temperature_w_per_m_k": 0.82}, "thermodynamics": {"method": "Our harmonic sums over the same r²SCAN+rVV10 modes of our DFT code, at constant volume.", "known_error": "They weren't checked against measurements. They leave out anharmonicity, expansion, the glass transition and the configurational entropy.", "heat_capacity_j_per_g_k": {"100 K": 0.142, "150 K": 0.21, "200 K": 0.263, "250 K": 0.305, "300 K": 0.338, "400 K": 0.384, "500 K": 0.413, "600 K": 0.431}, "vibrational_entropy_at_300_k_j_per_k_and_mole_of_atoms": 18.8, "zero_point_energy_mev_per_atom": 79.9}, "vibrations": {"method": "Our sums over the same harmonic r²SCAN+rVV10 modes and Allen–Feldman diffusivities of our DFT code, with the cells pooled. A participation ratio is 1 where all atoms share a mode's energy equally.", "known_error": "They weren't checked against measurements. In four cells of various glasses, VASP's wavenumbers agreed within about 5 cm⁻¹ (root mean square). So small a cell describes the lowest band poorly, and overstates a localised mode's participation ratio.", "columns": ["per cent of the modes", "their mean diffusivity in mm²/s", "per cent of the conductivity at 300 K", "their mean participation ratio at Γ", "per cent of the infrared intensity at Γ, by the Born charges of every cell"], "by_wavenumber_per_cm": {"0 to 100": [10.1, 0.519, 24.7, 0.25, 0.4], "100 to 200": [16.0, 0.343, 25.0, 0.36, 3.0], "200 to 300": [15.2, 0.299, 19.2, 0.39, 8.2], "300 to 400": [13.6, 0.254, 13.2, 0.36, 9.9], "400 to 500": [10.7, 0.171, 6.1, 0.25, 8.2], "500 to 600": [7.3, 0.104, 2.1, 0.14, 9.3], "600 to 700": [7.6, 0.177, 3.0, 0.16, 22.6], "700 to 800": [5.1, 0.301, 2.7, 0.18, 13.8], "800 to 900": [4.5, 0.317, 2.0, 0.2, 11.2], "900 to 1000": [4.8, 0.251, 1.3, 0.18, 6.4], "1000 to 1100": [4.1, 0.174, 0.6, 0.12, 5.1], "1100 to 1200": [1.0, 0.074, 0.0, 0.05, 1.8], "1200 to 1300": [0.1, 0.02, 0.0, 0.02, 0.1]}}, "dielectric_response": {"method": "Perturbation theory in r²SCAN+rVV10 by our DFT code, on a shifted 2×2×2 mesh, with the ions' part from the harmonic modes at Γ. One soft mode can dominate that part in a cell, so these are medians over every cell.", "known_error": "These weren't themselves checked against measurements. In 356 oxide cells both constants were a median 2% above those of a method in VASP, whose static constant erred by about 25% against measured oxides. That one was 1.6 to 1.8 times too high for five of nine films with much La or Zr, and only 0.4 to 0.6 of the four highest measured constants, those of Nb₂O₅, SrTa₂O₆, LaLuO₃ and a bismuth borate.", "electronic_dielectric_constant": 3.52, "static_dielectric_constant": 12.5, "mean_born_charges_e": {"Al": 3.21, "O": -2.22, "Si": 3.79, "Ta": 5.78}}, "run_times": ["r²SCAN+rVV10 relaxation, perturbation theory with a field and Allen–Feldman sums in our DFT code, 6 runs (96 to 103 atoms): 562 to 675 s each on 16 vCPUs (AMD EPYC)."]}